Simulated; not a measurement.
{"formula": "C2H6NiO6", "space_group": "P2_1/c", "property": "magnetic ground state among collinear orders", "method": {"name": "r²SCAN+U+rVV10 (U = 2.4 eV on Ni)", "program": "dft", "known_error": "On oxides and halides with a U in our tests, it told rightly whether a magnet has a net moment or is an antiferromagnet in 158 of 184, missed measured ordered moments by 0.3 μB on average, and gave an order to 10 of 11 that really have none. Its competing phases and elements may have used any of our builds. Put on one zero, their energies agreed within 0.13 meV per atom in nine of ten, but about one magnetic run in fifty ended in another state."}, "notes": ["The moments are spins alone, and a site's is that within a sphere whose radius is about 0.4 of its atom's shortest bond.", "A label such as Ni1 counts that element's sites, in the structure's order.", "In our tests on oxides of divalent Mn or Ni, the gap in r²SCAN with a U was mostly too narrow, by up to 1.8 eV."], "caution": "Some of these results are doubtful; see the notes after them.", "structure": {"cell": {"a": 8.487, "b": 6.891, "c": 9.249, "beta": 98.14}, "sites": [["Ni", "2a", 0, 0, 0], ["Ni", "2d", 0.5, 0, 0.5], ["H", "4e", 0.032, 0.1596, 0.2698], ["H", "4e", 0.1732, 0.0361, 0.6189], ["H", "4e", 0.2023, 0.1054, 0.2325], ["H", "4e", 0.2607, 0.6108, 0.4444], ["H", "4e", 0.286, 0.1112, 0.982], ["H", "4e", 0.4076, 0.7284, 0.7368], ["C", "4e", 0.174, 0.6082, 0.0683], ["C", "4e", 0.4755, 0.2124, 0.2192], ["O", "4e", 0.063, 0.7227, 0.0868], ["O", "4e", 0.0928, 0.1333, 0.1888], ["O", "4e", 0.2159, 0.0196, 0.922], ["O", "4e", 0.2863, 0.6495, -0.003], ["O", "4e", 0.4075, 0.0996, 0.2972], ["O", "4e", 0.4154, 0.2376, 0.5922]], "relaxed_in": "r²SCAN+U+rVV10 (U = 2.4 eV on Ni)", "starting_structure": "a calculated one from the Materials Project"}, "values": {"magnetic_order": "antiferromagnetic", "kind_of_order_is_decided_in_this_method": true, "net_moment_μB_per_formula_unit": 0.0, "site_moments_μB": {"Ni1": [1.73, -1.73], "Ni2": [1.72, -1.72]}, "list_of_orders": [{"order": "the ground state's order (spins opposed in none of the Ni1–Ni2 pairs at 5.47 Å and all of the Ni1–Ni1 pairs at 5.77 Å)", "energy_meV_per_magnetic_atom": -3.3}, {"order": "spins opposed in half of the Ni1–Ni2 pairs at 5.47 Å and none of the Ni1–Ni1 pairs at 5.77 Å", "energy_meV_per_magnetic_atom": -3.1}, {"order": "spins opposed in half of the Ni1–Ni2 pairs at 5.47 Å and all of the Ni1–Ni1 pairs at 5.77 Å", "energy_meV_per_magnetic_atom": -3.1}, {"order": "spins opposed in all of the Ni1–Ni2 pairs at 5.47 Å and all of the Ni1–Ni1 pairs at 5.77 Å", "energy_meV_per_magnetic_atom": -2.8}, {"order": "parallel spins", "energy_meV_per_magnetic_atom": 0}]}, "ground_state": {"method": "r²SCAN+U+rVV10", "program": "dft", "energy_above_hull_meV_per_atom": 80}, "notes_on_the_results": {"notes": ["By their coarse meshes of k-points, the list's energies can be several meV off.", "Spins are parallel out to 5.47 Å, and opposed in all of the Ni1–Ni1 pairs at 5.77 Å and in all of the Ni2–Ni2 pairs at 5.77 Å. The spins form alternating (001) layers, 4.6 Å apart.", "This is the lowest state found from 19 collinear starts. The list's distances and energies, per Ni, are from rougher runs with fewer k-points, on the structure relaxed from parallel spins. With the full k-points, and relaxed only where that promised a gain, this state lies 3.3 meV per Ni below parallel spins. Relaxing this order promised next to no gain, so its structure is the one to which the parallel start relaxed. In rougher runs, whose k-points may differ, another magnetic order lies only 1.8 meV per Ni above the one that is given, and has a gap in r²SCAN+U+rVV10 that is about 0.3 eV narrower. The list leaves out further states, from −1.6 up."]}}